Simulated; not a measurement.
{"material": "β-Al₁.₂₅Ga₀.₇₅O₃/β-Al₀.₇₅In₀.₂₅GaO₃ on β-Al₁.₂₅Ga₀.₇₅O₃(010)", "family": "junctions of β-Ga₂O₃'s alloys", "design": {"substrate": "beta-Al1.25Ga0.75O3", "face": "010", "first": "beta-Al1.25Ga0.75O3", "second": "beta-Al0.75In0.25GaO3"}, "junction": "β-Al₁.₂₅Ga₀.₇₅O₃/β-Al₀.₇₅In₀.₂₅GaO₃ on β-Al₁.₂₅Ga₀.₇₅O₃(010)", "structure": "β-gallia", "substrate": "β-Al₁.₂₅Ga₀.₇₅O₃", "face": "(010)", "method": {"program": "dft", "version": "0.2.0 for most permittivities and relaxations of superlattices", "settings": "PAW at 520 eV. Each layer is relaxed in r²SCAN as a strained bulk crystal. Its band edges are those of a dielectric-dependent hybrid, which is PBE0 with its share of exact exchange set once to the inverse of the layer's electronic permittivity in r²SCAN. r²SCAN adds the shifts from a finer k-mesh and from spin–orbit coupling. The potentials at the atoms of an r²SCAN superlattice line up the two layers, whose middles are held while the interfaces relax, and the barriers are the mean of its two interfaces'."}, "check_against_measurements": {"summary": "The barrier for electrons was compared with 10 measured junctions of β-(Al,Ga)₂O₃ on β-Ga₂O₃ (Bhuiyan et al., 2020, 2021 and 2023; Wakabayashi et al., 2018), each a valence offset from photoemission plus measured gaps, with up to 52% Al, which was rounded to eighths. Its mean error was 0.07 eV in a value and 0.12 eV in a change between two junctions, but nine of the ten come from one laboratory and are uncertain by 0.15 to 0.2 eV, and four are on (100), which isn't offered here since its calculated value depends by up to 0.2 eV on where the alloy's cell is cut. The barrier for holes, on which the type of alignment rests, failed its check, and the face's effect, alloys with In or more Al, other substrates and the gaps are unchecked.", "properties": {"barrier for electrons": {"bar": "met", "least_change_taken_as_resolved": "0.2 eV"}}, "failed": {"barrier for holes": "an error in a change of 0.133 eV, against a bar of 0.06 and 0.125 for predicting no change"}}, "warnings": "An alloy is one small ordered cell, the interfaces are undoped, and the atoms don't vibrate. Whether a layer could be grown, or would relax its strain, separate or take another structure, is untested.", "definitions": "The barrier for electrons is the second layer's conduction edge less the first's, and that for holes is the first's valence edge less the second's. Of the four methods, the last is the result, and the only one that the check against measurements speaks of. The substrate only sets the lattice in the plane. Strain is positive under tension, against a lattice that in an alloy is interpolated linearly between calculated ones.", "barriers_from_the_first_layer_into_the_second_eV": {"r²SCAN": {"electrons": -0.812, "holes": 0.029}, "HSE06": {"electrons": -0.806, "holes": -0.008}, "dielectric-dependent hybrid": {"electrons": -0.893, "holes": -0.163}, "that hybrid with spin–orbit coupling": {"electrons": -0.893, "holes": -0.162}}, "calculated_alignment": "straddling (type I)", "layers": [{"material": "β-Al₁.₂₅Ga₀.₇₅O₃", "is_an_ordered_model_of_an_alloy": true, "strains_along_the_cell_vectors_in_the_plane_percent": [0.0, 0.0], "principal_strains_in_the_plane_percent": [0.0, 0.0], "strain_along_the_growth_percent": -0.57, "mean_bonds_A": {"Al–O": 1.927, "Al–O in tetrahedra": 1.781, "Ga–O in tetrahedra": 1.835}, "electronic_permittivity_r2scan": 3.24, "share_of_exact_exchange": 0.308, "orbitals_of_the_edges_r2scan": {"valence": {"O 2p": 0.981, "Al 3p": 0.006, "Ga 4p": 0.006}, "conduction": {"O 2s": 0.307, "O 2p": 0.067, "Al 3s": 0.23, "Al 3p": 0.005, "Ga 4s": 0.38, "Ga 4p": 0.01}}, "gap_eV": {"r²SCAN": 4.235, "HSE06": 5.377, "dielectric-dependent hybrid": 6.737, "that hybrid with spin–orbit coupling": 6.737}, "structure_before_relaxing_A": {"symbols": ["O", "O", "O", "O", "O", "O", "O", "O", "O", "O", "O", "O", "Al", "Al", "Al", "Al", "Al", "Ga", "Ga", "Ga"], "cell": [[5.69, 0.0, 0.0], [-2.888699, 11.621361, 0.0], [0.0, 0.0, 2.958]], "positions": [[0.149265, 1.917525, 0.0], [2.703725, 2.010496, 0.0], [0.029535, 5.764195, 0.0], [2.771766, 5.857166, 0.0], [0.097576, 9.610866, 0.0], [2.652036, 9.703837, 0.0], [4.216115, 0.046485, 1.479], [1.541925, 3.800185, 1.479], [4.096386, 3.893156, 1.479], [-1.295085, 7.728205, 1.479], [1.259375, 7.821176, 1.479], [-1.414815, 11.574876, 1.479], [2.921182, 3.951263, 0.0], [-0.119882, 7.670099, 0.0], [1.324468, 1.859418, 1.479], [1.476833, 9.761944, 1.479], [4.263567, 1.045923, 0.0], [-1.462266, 10.575439, 0.0], [-0.017917, 4.764758, 1.479], [2.819217, 6.856603, 1.479]]}, "structure_after_relaxing_A": {"symbols": ["O", "O", "O", "O", "O", "O", "O", "O", "O", "O", "O", "O", "Al", "Al", "Al", "Al", "Al", "Ga", "Ga", "Ga"], "cell": [[5.69, 0.0, 0.0], [-2.888699, 11.621361, 0.0], [0.0, 0.0, 2.941221]], "positions": [[0.150549, 1.861105, 0.0], [2.727478, 1.99908, 0.0], [0.030215, 5.834666, 0.0], [2.775337, 5.778003, 0.0], [0.118045, 9.607314, 0.0], [2.59778, 9.730571, 0.0], [4.224219, 0.06163, 1.47061], [1.553228, 3.747979, 1.47061], [4.06484, 3.881593, 1.47061], [-1.25871, 7.746146, 1.47061], [1.246968, 7.859788, 1.47061], [-1.407403, 11.629872, 1.47061], [2.903118, 3.918399, 0.0], [-0.085425, 7.684966, 0.0], [1.33373, 1.841917, 1.47061], [1.442617, 9.802208, 1.47061], [4.267083, 1.048556, 0.0], [-1.47638, 10.563052, 0.0], [-0.021766, 4.75101, 1.47061], [2.827485, 6.865759, 1.47061]]}}, {"material": "β-Al₀.₇₅In₀.₂₅GaO₃", "is_an_ordered_model_of_an_alloy": true, "strains_along_the_cell_vectors_in_the_plane_percent": [-1.73, -2.39], "principal_strains_in_the_plane_percent": [-2.76, -1.58], "strain_along_the_growth_percent": 0.88, "mean_bonds_A": {"In–O": 2.112, "Al–O": 1.933, "Ga–O in tetrahedra": 1.831}, "electronic_permittivity_r2scan": 3.47, "share_of_exact_exchange": 0.288, "orbitals_of_the_edges_r2scan": {"valence": {"O 2p": 0.982, "Ga 3d": 0.01}, "conduction": {"O 2s": 0.301, "O 2p": 0.075, "In 5s": 0.142, "Al 3s": 0.119, "Ga 4s": 0.35, "Ga 4p": 0.006}}, "gap_eV": {"r²SCAN": 3.451, "HSE06": 4.563, "dielectric-dependent hybrid": 5.681, "that hybrid with spin–orbit coupling": 5.682}, "structure_before_relaxing_A": {"symbols": ["O", "O", "O", "O", "O", "O", "O", "O", "O", "O", "O", "O", "In", "Al", "Al", "Al", "Ga", "Ga", "Ga", "Ga"], "cell": [[5.69, 0.0, 0.0], [-2.888699, 11.621361, 0.0], [0.0, 0.0, 3.077276]], "positions": [[0.149265, 1.917525, 0.0], [2.703725, 2.010496, 0.0], [0.029535, 5.764195, 0.0], [2.771766, 5.857166, 0.0], [0.097576, 9.610866, 0.0], [2.652036, 9.703837, 0.0], [4.216115, 0.046485, 1.538638], [1.541925, 3.800185, 1.538638], [4.096386, 3.893156, 1.538638], [-1.295085, 7.728205, 1.538638], [1.259375, 7.821176, 1.538638], [-1.414815, 11.574876, 1.538638], [2.921182, 3.951263, 0.0], [-0.119882, 7.670099, 0.0], [1.324468, 1.859418, 1.538638], [1.476833, 9.761944, 1.538638], [4.263567, 1.045923, 0.0], [-1.462266, 10.575439, 0.0], [-0.017917, 4.764758, 1.538638], [2.819217, 6.856603, 1.538638]]}, "structure_after_relaxing_A": {"symbols": ["O", "O", "O", "O", "O", "O", "O", "O", "O", "O", "O", "O", "In", "Al", "Al", "Al", "Ga", "Ga", "Ga", "Ga"], "cell": [[5.69, 0.0, 0.0], [-2.888699, 11.621361, 0.0], [0.0, 0.0, 3.063698]], "positions": [[0.150743, 1.782603, 0.0], [2.605323, 1.832211, 0.0], [0.066777, 5.901387, 0.0], [2.812054, 6.052075, 0.0], [0.117956, 9.617648, 0.0], [2.593124, 9.656728, 0.0], [4.209238, -0.058976, 1.531849], [1.438065, 3.690875, 1.531849], [4.293815, 3.818719, 1.531849], [-1.195411, 7.814987, 1.531849], [1.223317, 7.90175, 1.531849], [-1.476212, 11.539881, 1.531849], [2.928129, 3.962904, 0.0], [-0.07839, 7.748149, 0.0], [1.253202, 1.752602, 1.531849], [1.442073, 9.763291, 1.531849], [4.226423, 0.950558, 0.0], [-1.496132, 10.540734, 0.0], [0.041822, 4.887103, 1.531849], [2.857092, 7.058384, 1.531849]]}}], "superlattice": {"thicknesses_A": {"β-Al₀.₇₅In₀.₂₅GaO₃": 10.7, "β-Al₁.₂₅Ga₀.₇₅O₃": 10.3}, "atoms_held": [2, 5, 9, 12, 16, 19, 22, 25, 29, 32, 36, 39, 44, 47, 50, 53, 58, 61, 64, 67, 71, 74, 78, 81, 85, 88, 93, 96, 100, 103, 107, 110, 113, 116, 121, 124, 127, 130, 135, 138], "structure_before_relaxing_A": {"symbols": ["O", "O", "O", "O", "O", "O", "O", "O", "O", "O", "O", "O", "O", "O", "O", "O", "O", "O", "O", "O", "O", "O", "O", "O", "O", "O", "O", "O", "O", "O", "O", "O", "O", "O", "O", "O", "O", "O", "O", "O", "O", "O", "In", "In", "In", "In", "Al", "Al", "Al", "Al", "Al", "Al", "Al", "Al", "Al", "Al", "Ga", "Ga", "Ga", "Ga", "Ga", "Ga", "Ga", "Ga", "Ga", "Ga", "Ga", "Ga", "Ga", "Ga", "O", "O", "O", "O", "O", "O", "O", "O", "O", "O", "O", "O", "O", "O", "O", "O", "O", "O", "O", "O", "O", "O", "O", "O", "O", "O", "O", "O", "O", "O", "O", "O", "O", "O", "O", "O", "O", "O", "O", "O", "O", "O", "Al", "Al", "Al", "Al", "Al", "Al", "Al", "Al", "Al", "Al", "Al", "Al", "Al", "Al", "Al", "Al", "Al", "Ga", "Ga", "Ga", "Ga", "Ga", "Ga", "Ga", "Ga", "Ga", "Ga", "Ga"], "cell": [[5.69, 0.0, 0.0], [-2.888699, 11.621361, 0.0], [0.0, 0.0, 21.017217]], "positions": [[0.150743, 1.782603, 0.0], [0.150743, 1.782603, 3.063698], [0.150743, 1.782603, 6.127396], [0.150743, 1.782603, 9.191094], [2.605323, 1.832211, 3.063698], [2.605323, 1.832211, 6.127396], [2.605323, 1.832211, 9.191094], [0.066777, 5.901387, 0.0], [0.066777, 5.901387, 3.063698], [0.066777, 5.901387, 6.127396], [0.066777, 5.901387, 9.191094], [2.812054, 6.052075, 3.063698], [2.812054, 6.052075, 6.127396], [2.812054, 6.052075, 9.191094], [0.117956, 9.617648, 0.0], [0.117956, 9.617648, 3.063698], [0.117956, 9.617648, 6.127396], [0.117956, 9.617648, 9.191094], [2.593124, 9.656728, 3.063698], [2.593124, 9.656728, 6.127396], [2.593124, 9.656728, 9.191094], [1.320539, 11.562385, 1.531849], [1.320539, 11.562385, 4.595547], [1.320539, 11.562385, 7.659245], [1.438065, 3.690875, 1.531849], [1.438065, 3.690875, 4.595547], [1.438065, 3.690875, 7.659245], [1.438065, 3.690875, 10.722943], [4.293815, 3.818719, 1.531849], [4.293815, 3.818719, 4.595547], [4.293815, 3.818719, 7.659245], [-1.195411, 7.814987, 1.531849], [-1.195411, 7.814987, 4.595547], [-1.195411, 7.814987, 7.659245], [-1.195411, 7.814987, 10.722943], [1.223317, 7.90175, 1.531849], [1.223317, 7.90175, 4.595547], [1.223317, 7.90175, 7.659245], [-1.476212, 11.539881, 1.531849], [-1.476212, 11.539881, 4.595547], [-1.476212, 11.539881, 7.659245], [-1.476212, 11.539881, 10.722943], [2.928129, 3.962904, 0.0], [2.928129, 3.962904, 3.063698], [2.928129, 3.962904, 6.127396], [2.928129, 3.962904, 9.191094], [-0.07839, 7.748149, 3.063698], [-0.07839, 7.748149, 6.127396], [-0.07839, 7.748149, 9.191094], [1.253202, 1.752602, 1.531849], [1.253202, 1.752602, 4.595547], [1.253202, 1.752602, 7.659245], [1.442073, 9.763291, 1.531849], [1.442073, 9.763291, 4.595547], [1.442073, 9.763291, 7.659245], [1.442073, 9.763291, 10.722943], [4.226423, 0.950558, 0.0], [4.226423, 0.950558, 3.063698], [4.226423, 0.950558, 6.127396], [4.226423, 0.950558, 9.191094], [-1.496132, 10.540734, 3.063698], [-1.496132, 10.540734, 6.127396], [-1.496132, 10.540734, 9.191094], [0.041822, 4.887103, 1.531849], [0.041822, 4.887103, 4.595547], [0.041822, 4.887103, 7.659245], [2.857092, 7.058384, 1.531849], [2.857092, 7.058384, 4.595547], [2.857092, 7.058384, 7.659245], [2.857092, 7.058384, 10.722943], [0.150549, 1.861105, 12.193554], [0.150549, 1.861105, 15.134775], [0.150549, 1.861105, 18.075996], [2.727478, 1.99908, 12.193554], [2.727478, 1.99908, 15.134775], [2.727478, 1.99908, 18.075996], [2.727478, 1.99908, 0.0], [0.030215, 5.834666, 12.193554], [0.030215, 5.834666, 15.134775], [0.030215, 5.834666, 18.075996], [2.775337, 5.778003, 12.193554], [2.775337, 5.778003, 15.134775], [2.775337, 5.778003, 18.075996], [2.775337, 5.778003, 0.0], [0.118045, 9.607314, 12.193554], [0.118045, 9.607314, 15.134775], [0.118045, 9.607314, 18.075996], [2.59778, 9.730571, 12.193554], [2.59778, 9.730571, 15.134775], [2.59778, 9.730571, 18.075996], [2.59778, 9.730571, 0.0], [4.224219, 0.06163, 10.722943], [4.224219, 0.06163, 13.664164], [4.224219, 0.06163, 16.605385], [4.224219, 0.06163, 19.546606], [1.553228, 3.747979, 13.664164], [1.553228, 3.747979, 16.605385], [1.553228, 3.747979, 19.546606], [4.06484, 3.881593, 10.722943], [4.06484, 3.881593, 13.664164], [4.06484, 3.881593, 16.605385], [4.06484, 3.881593, 19.546606], [-1.25871, 7.746146, 13.664164], [-1.25871, 7.746146, 16.605385], [-1.25871, 7.746146, 19.546606], [1.246968, 7.859788, 10.722943], [1.246968, 7.859788, 13.664164], [1.246968, 7.859788, 16.605385], [1.246968, 7.859788, 19.546606], [1.481296, 0.008511, 13.664164], [1.481296, 0.008511, 16.605385], [1.481296, 0.008511, 19.546606], [2.903118, 3.918399, 12.193554], [2.903118, 3.918399, 15.134775], [2.903118, 3.918399, 18.075996], [-0.085425, 7.684966, 12.193554], [-0.085425, 7.684966, 15.134775], [-0.085425, 7.684966, 18.075996], [-0.085425, 7.684966, 0.0], [1.33373, 1.841917, 10.722943], [1.33373, 1.841917, 13.664164], [1.33373, 1.841917, 16.605385], [1.33373, 1.841917, 19.546606], [1.442617, 9.802208, 13.664164], [1.442617, 9.802208, 16.605385], [1.442617, 9.802208, 19.546606], [4.267083, 1.048556, 12.193554], [4.267083, 1.048556, 15.134775], [4.267083, 1.048556, 18.075996], [-1.47638, 10.563052, 12.193554], [-1.47638, 10.563052, 15.134775], [-1.47638, 10.563052, 18.075996], [-1.47638, 10.563052, 0.0], [-0.021766, 4.75101, 10.722943], [-0.021766, 4.75101, 13.664164], [-0.021766, 4.75101, 16.605385], [-0.021766, 4.75101, 19.546606], [2.827485, 6.865759, 13.664164], [2.827485, 6.865759, 16.605385], [2.827485, 6.865759, 19.546606]]}, "structure_after_relaxing_A": {"symbols": ["O", "O", "O", "O", "O", "O", "O", "O", "O", "O", "O", "O", "O", "O", "O", "O", "O", "O", "O", "O", "O", "O", "O", "O", "O", "O", "O", "O", "O", "O", "O", "O", "O", "O", "O", "O", "O", "O", "O", "O", "O", "O", "In", "In", "In", "In", "Al", "Al", "Al", "Al", "Al", "Al", "Al", "Al", "Al", "Al", "Ga", "Ga", "Ga", "Ga", "Ga", "Ga", "Ga", "Ga", "Ga", "Ga", "Ga", "Ga", "Ga", "Ga", "O", "O", "O", "O", "O", "O", "O", "O", "O", "O", "O", "O", "O", "O", "O", "O", "O", "O", "O", "O", "O", "O", "O", "O", "O", "O", "O", "O", "O", "O", "O", "O", "O", "O", "O", "O", "O", "O", "O", "O", "O", "O", "Al", "Al", "Al", "Al", "Al", "Al", "Al", "Al", "Al", "Al", "Al", "Al", "Al", "Al", "Al", "Al", "Al", "Ga", "Ga", "Ga", "Ga", "Ga", "Ga", "Ga", "Ga", "Ga", "Ga", "Ga"], "cell": [[5.69, 0.0, 0.0], [-2.888699, 11.621361, 0.0], [0.0, 0.0, 21.017217]], "positions": [[0.153089, 1.84681, 0.029945], [0.147381, 1.798606, 3.077508], [0.150743, 1.782603, 6.127396], [0.151836, 1.840017, 9.191038], [2.603066, 1.838005, 3.082937], [2.605323, 1.832211, 6.127396], [2.616141, 1.84844, 9.179361], [0.035042, 5.860923, 0.016911], [0.063505, 5.902148, 3.071019], [0.066777, 5.901387, 6.127396], [0.036791, 5.852568, 9.203427], [2.810497, 6.047153, 3.080569], [2.812054, 6.052075, 6.127396], [2.788995, 6.025436, 9.145832], [0.11817, 9.618803, 0.029733], [0.119791, 9.622638, 3.073479], [0.117956, 9.617648, 6.127396], [0.11629, 9.612958, 9.194621], [2.594686, 9.65116, 3.074226], [2.593124, 9.656728, 6.127396], [2.587864, 9.691801, 9.174275], [1.320505, 11.573568, 1.549544], [1.320539, 11.562385, 4.595547], [1.318101, 11.56943, 7.66554], [1.454323, 3.698144, 1.537786], [1.438065, 3.690875, 4.595547], [1.454167, 3.69527, 7.672547], [1.506661, 3.717077, 10.835807], [4.301691, 3.798226, 1.530748], [4.293815, 3.818719, 4.595547], [4.290154, 3.811306, 7.674517], [-1.196524, 7.821993, 1.555155], [-1.195411, 7.814987, 4.595547], [-1.193657, 7.813342, 7.659147], [-1.231329, 7.777409, 10.693994], [1.216935, 7.901322, 1.553418], [1.223317, 7.90175, 4.595547], [1.220382, 7.900495, 7.660787], [-1.478785, 11.560929, 1.565131], [-1.476212, 11.539881, 4.595547], [-1.477008, 11.555653, 7.648657], [-1.444251, 11.582143, 10.673105], [2.951574, 3.967294, -0.016358], [2.934219, 3.965714, 3.062168], [2.928129, 3.962904, 6.127396], [2.953603, 3.960446, 9.238834], [-0.075416, 7.747838, 3.074059], [-0.07839, 7.748149, 6.127396], [-0.08209, 7.719485, 9.192377], [1.262385, 1.774462, 1.55855], [1.253202, 1.752602, 4.595547], [1.261377, 1.771711, 7.65209], [1.434892, 9.770084, 1.556768], [1.442073, 9.763291, 4.595547], [1.439092, 9.765576, 7.655667], [1.441528, 9.779821, 10.688622], [4.244541, 0.972223, 0.028916], [4.226046, 0.965099, 3.076173], [4.226423, 0.950558, 6.127396], [4.243291, 0.961319, 9.194885], [-1.497185, 10.53736, 3.076205], [-1.496132, 10.540734, 6.127396], [-1.489157, 10.547553, 9.167611], [0.04783, 4.871906, 1.554665], [0.041822, 4.887103, 4.595547], [0.046485, 4.873467, 7.652344], [2.855543, 7.072159, 1.567973], [2.857092, 7.058384, 4.595547], [2.856783, 7.061648, 7.64876], [2.838786, 6.954435, 10.714081], [0.151137, 1.803636, 12.188797], [0.150549, 1.861105, 15.134775], [0.151577, 1.817173, 18.068052], [2.724144, 1.975463, 12.194265], [2.727478, 1.99908, 15.134775], [2.719669, 1.979417, 18.074696], [2.615772, 1.852877, 0.047238], [0.051973, 5.876591, 12.202117], [0.030215, 5.834666, 15.134775], [0.052431, 5.877554, 18.049517], [2.781548, 5.800817, 12.15358], [2.775337, 5.778003, 15.134775], [2.782575, 5.803446, 18.106571], [2.788575, 6.029243, 0.0799], [0.115889, 9.60516, 12.193132], [0.118045, 9.607314, 15.134775], [0.117117, 9.611066, 18.061432], [2.598254, 9.69435, 12.17657], [2.59778, 9.730571, 15.134775], [2.603387, 9.695485, 18.07804], [2.589602, 9.688404, 0.048735], [4.213557, -0.003757, 10.759161], [4.224911, 0.051728, 13.671422], [4.224219, 0.06163, 16.605385], [4.216799, 0.000354, 19.491105], [1.550129, 3.747006, 13.669758], [1.553228, 3.747979, 16.605385], [1.506188, 3.72425, 19.416386], [4.177477, 3.854572, 10.909328], [4.065277, 3.893408, 13.691194], [4.06484, 3.881593, 16.605385], [4.181971, 3.850247, 19.347309], [-1.262306, 7.746235, 13.66185], [-1.25871, 7.746146, 16.605385], [-1.231836, 7.786444, 19.554589], [1.233671, 7.880105, 10.693082], [1.247666, 7.861764, 13.665383], [1.246968, 7.859788, 16.605385], [1.232412, 7.884715, 19.555244], [1.480356, -0.00953, 13.650634], [1.481296, 0.008511, 16.605385], [1.445125, -0.034313, 19.573395], [2.898605, 3.911632, 12.245025], [2.903118, 3.918399, 15.134775], [2.895072, 3.917166, 18.025008], [-0.085793, 7.710876, 12.19177], [-0.085425, 7.684966, 15.134775], [-0.081766, 7.711571, 18.064704], [-0.081043, 7.725098, 0.02943], [1.295008, 1.793897, 10.701636], [1.33022, 1.82214, 13.655814], [1.33373, 1.841917, 16.605385], [1.299875, 1.797474, 19.544555], [1.444306, 9.798657, 13.660834], [1.442617, 9.802208, 16.605385], [1.441575, 9.785876, 19.557714], [4.257301, 1.027088, 12.195835], [4.267083, 1.048556, 15.134775], [4.258519, 1.044025, 18.066876], [-1.485095, 10.549115, 12.17049], [-1.47638, 10.563052, 15.134775], [-1.483148, 10.556822, 18.077774], [-1.490043, 10.546622, 0.052792], [0.016102, 4.810165, 10.727984], [-0.022597, 4.76355, 13.655394], [-0.021766, 4.75101, 16.605385], [0.014816, 4.812266, 19.518457], [2.82496, 6.864065, 13.654899], [2.827485, 6.865759, 16.605385], [2.839156, 6.965463, 19.534676]]}}, "run_times": ["r²SCAN relaxation of a strained layer in the DFT code, 2 runs (20 atoms): 28 to 59 s each on 16 vCPUs (AMD EPYC, Intel Xeon).", "r²SCAN bands and permittivity of a strained layer in the DFT code, 2 runs (20 atoms): 71 to 115 s each on 16 vCPUs (AMD EPYC, Intel Xeon).", "r²SCAN, HSE06, dielectric-dependent hybrid and spin–orbit levels of a strained layer in the DFT code, 2 runs (20 atoms): 102 to 182 s each on 16 vCPUs (AMD EPYC).", "r²SCAN relaxation of the superlattice (140 atoms): 99 s on 16 vCPUs (AMD EPYC)."]}